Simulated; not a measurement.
{"formula": "CaAl2F8", "space_group": "C2/c", "property": "band gap", "method": {"name": "HSE06, without phonons or spin–orbit coupling, but for the values that name the coupling", "program": "dft"}, "notes": ["Coordinates of k are in the reciprocal axes of the conventional cell."], "values": {"band_gap_eV": 9.78, "gap_type": "indirect", "valence_top_at": "zone-boundary point k = (0, 1, 0)", "conduction_bottom_at": "Γ", "least_direct_gap_eV": 9.9, "least_direct_gap_at": "Γ", "band_gap_with_spin_orbit_eV": 9.78}, "structure": {"cell": {"a": 6.694, "b": 10.812, "c": 7.459, "beta": 91.68}, "sites": [["Ca", "4e", 0, 0.0345, 0.25], ["Al", "4c", 0.25, 0.25, 0], ["Al", "4e", 0, 0.3714, 0.25], ["F", "8f", 0.0374, 0.3518, 0.0103], ["F", "8f", 0.0793, 0.1218, 0.9674], ["F", "8f", 0.1915, 0.4751, 0.2866], ["F", "8f", 0.1925, 0.2387, 0.2417]], "relaxed_in": "r²SCAN", "starting_structure": "a calculated one from the Alexandria database"}, "ground_state": {"method": "r²SCAN", "program": "dft", "energy_above_hull_meV_per_atom": 72, "band_gap_eV": 8.39, "magnetic_order": "none"}, "notes_on_the_results": {"notes": ["Spin–orbit coupling doesn't change the gap in r²SCAN on this structure, and so is taken not to change HSE06's."], "on_the_method": {"known_error": "In our tests on 19 halides to which it gave over 6 eV, HSE06 was 2 eV narrower than the measured gap on average."}}, "run_times": {"this_property": ["HSE06 single point with band energies (22 atoms, 3×3×3 k-mesh, bands at 5 k-points): 17 s on 16 vCPUs (AMD EPYC).", "r²SCAN+SOC single point with band energies (22 atoms, 45 k-points, with a search for the band edges over many further k-points): 21 s on 16 vCPUs (AMD EPYC).", "Together these used 10 vCPU-minutes.", "Of these, the runs added for a study of the band edges with spin–orbit coupling (methods run: r²SCAN+SOC) used 5.6 vCPU-minutes.", "A calculation may also rest on runs that weren't added for it."]}}